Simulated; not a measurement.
{"material": "amorphous SiO₂/largely crystalline HfO₂ with an oxide layer of 75% Pm and 25% Pb", "family": "dipole layers between amorphous silica and largely crystalline hafnia", "design": {"dopant": "Pm", "codopant": "Pb", "share": 25}, "added_cations_1e14_per_cm2": {"Pb": 1.81, "Pm": 5.44}, "method": "Learned potentials made this structure. NEP89 quenched the two films, and PET-MAD relaxed them, and then, with every mass set to 25 u, melted the middle of the stack at 5000 K, held it at 3200 K for 4.5 ps, cooled it to 1400 K in 9 ps and then to 100 K, and relaxed it. r²SCAN in our DFT code at 500 eV (PAW, Γ point, dipole correction) then relaxed it for up to 12 steps, towards 0.12 eV/Å. Atoms tagged 0 stayed where the potentials put them, and those tagged 2 moved as one body. The undoped stacks' and crystalline oxides' values were calculated beforehand in our DFT code, with the same PAW files. A threshold shift is the vacuum step of a blank, which is the same stack with a layer of HfO₂, less this stack's. The learned potential is poor for open 4f shells, so it melted La in place of Pm, and only the DFT relaxation tells the two apart. There Pm is trivalent, with its 4f electrons held in the core, so their levels are left out of the gap.", "check_against_measurements": "This method missed its check: for six elements, differences between mean shifts were 0.32 V off, where 0.25 was allowed and predicting no change gives 0.44. That supports a large change's direction, and not its size. The other quantities are unchecked. No measured shift was compared for Pb. No measured shift was compared for Pm.", "limits": "There is no silicon channel, gate metal or fixed charge, and the layer was put at the interface by hand. The potentials have no explicit long-range electrostatics. PET-MAD's energies favour large dipoles more than r²SCAN's do, so it probably exaggerates differences between layers. The slab's free faces can set its gap. The melt's height is fixed by an assumed volume for each oxide, which the added thickness mostly repeats.", "note": "This is one small glass. Its step scatters from glass to glass by 0.6 to 1.2 V, depending on the layer, so only the mean of many is a prediction. A state's shares are as our DFT code divides it among the atoms, and another division would give other shares.", "caution": "Some of these results are doubtful; see the notes after them.", "zero_of_the_shifts": "The blank only adds HfO₂ to HfO₂, which should shift nothing, yet its vacuum step lies 0.26 ± 0.05 V from that of the stack with no layer, for an unknown cause. So the zero of these shifts is unsure by about that much, and those from the blank were mostly more negative than the measured ones.", "threshold_shift_of_all_cells_V": {"mean": -0.621, "standard_error": 0.069, "cells": 128, "mean_from_the_stack_with_no_layer": -0.356}, "r2SCAN": {"vacuum_step_hafnia_less_silica_eV": -1.114, "slab_gap_eV": 4.031, "highest_filled_state_shares": {"Si": 0.01, "O": 0.93, "Hf": 0.02, "Pm": 0.02, "Pb": 0.02}, "lowest_empty_state_shares": {"Si": 0.0, "O": 0.42, "Hf": 0.53, "Pm": 0.03, "Pb": 0.01}, "threshold_shift_V": -0.727, "largest_force_left_eV_per_angstrom": 0.104, "dopants": {"Pb": {"effective_coordination_number": 4.52, "oxygen_bond_angstrom": 2.482, "share_of_its_oxygens_on_Si": 0.6, "share_of_its_oxygens_on_Hf": 0.4}, "Pm": {"effective_coordination_number": 5.25, "oxygen_bond_angstrom": 2.364, "share_of_its_oxygens_on_Si": 0.46, "share_of_its_oxygens_on_Hf": 0.58}}, "Si_O_Si_bridges": 40, "oxygens_on_one_Si": 17, "O_O_bonds": 0}, "structure_from_the_learned_potentials": {"cell_angstrom": [10.5, 10.5, 30.0], "elements": "Si O O O O Si Si O O O Si O Si O O Si Si O Si Si O O O O O O O Si O O Si O O O O O O O Si O Si Si O O Si O Si O O O O Si O O O O Si O O O Si O O Si O O Si O O Si Si Si O O O O Hf O O Hf Hf O O O O O Hf O O O O O Hf O O O Hf O O O O O O Hf O O Hf Hf Hf O O O O O Hf O O Hf Hf Hf O O Hf O O Hf O O O O Hf Hf O O Hf O Hf O Hf Hf O Hf Hf O O Pm Pb O Pm O O O Pb Pm Pm Pm O O O O O Pm O", "tags": "1111101001001000110101010100110100111100100110101001001000011110010110111121112112111211121211222122111121221212211111122222212121221122221222221111111111111111111", "positions_angstrom": [[8.685, 6.319, 16.886], [7.068, 8.024, 12.413], [2.632, 8.051, 12.339], [10.137, 5.862, 16.302], [6.933, 2.389, 11.228], [1.683, 9.349, 6.206], [9.063, 7.212, 9.752], [3.358, 4.165, 8.801], [4.925, 0.256, 5.963], [8.831, 8.849, 9.902], [9.61, 0.079, 6.39], [5.833, 0.377, 8.43], [3.197, 1.756, 11.713], [0.012, 7.313, 9.082], [5.95, 8.423, 5.634], [5.747, 9.278, 8.7], [8.334, 2.196, 10.372], [2.059, 2.883, 12.108], [7.364, 8.308, 6.478], [6.238, 1.595, 12.533], [2.105, 6.207, 8.049], [9.497, 2.717, 13.716], [8.967, 1.576, 6.212], [6.953, 9.555, 17.062], [4.511, 8.769, 7.755], [5.617, 8.955, 10.298], [7.072, 8.589, 8.061], [4.584, 9.181, 6.16], [9.128, 0.84, 10.784], [2.56, 0.329, 12.239], [1.116, 0.447, 8.511], [4.632, 1.934, 12.394], [8.209, 4.13, 6.902], [3.106, 8.949, 5.483], [8.981, 6.564, 11.186], [2.599, 5.437, 12.656], [2.512, 9.655, 14.513], [6.722, 0.099, 12.093], [8.014, 2.541, 7.134], [8.266, 6.064, 8.802], [0.402, 4.313, 19.395], [0.682, 6.831, 7.677], [0.907, 7.991, 6.599], [10.176, 9.326, 12.096], [6.042, 9.153, 11.914], [1.533, 2.036, 8.496], [9.878, 9.885, 10.62], [8.243, 2.182, 8.706], [1.496, 4.872, 10.349], [2.145, 10.183, 7.518], [6.48, 2.259, 6.726], [3.114, 9.46, 13.012], [10.131, 0.107, 7.947], [10.202, 5.732, 7.021], [8.109, 4.965, 13.134], [7.892, 6.78, 6.309], [8.597, 5.654, 7.253], [3.987, 2.076, 7.536], [8.492, 9.428, 6.07], [0.179, 4.755, 12.684], [1.564, 4.452, 11.919], [3.561, 6.423, 10.368], [9.182, 3.415, 11.065], [5.31, 1.259, 7.167], [0.48, 10.253, 5.512], [3.46, 1.831, 10.12], [3.064, 2.584, 8.734], [0.871, 10.281, 9.977], [4.906, 6.589, 12.69], [2.675, 5.5, 9.369], [3.475, 6.661, 12.033], [9.253, 3.916, 12.658], [9.654, 9.211, 14.657], [0.345, 2.869, 20.365], [2.001, 9.322, 22.704], [0.786, 3.423, 18.028], [7.096, 9.386, 19.166], [3.827, 7.977, 20.66], [9.0, 9.322, 22.702], [3.783, 9.352, 19.178], [2.091, 6.729, 20.472], [3.751, 8.996, 24.516], [3.724, 5.495, 20.854], [2.043, 8.146, 18.953], [8.018, 7.391, 15.822], [1.997, 1.35, 22.502], [8.948, 9.485, 16.458], [8.576, 2.438, 18.487], [3.662, 2.693, 20.126], [5.5, 4.07, 22.702], [7.241, 2.739, 20.635], [9.001, 4.074, 22.706], [5.471, 6.657, 20.366], [5.842, 2.738, 18.441], [3.75, 1.303, 24.456], [0.249, 6.555, 24.467], [3.752, 10.435, 22.986], [3.664, 0.213, 20.85], [7.25, 6.554, 24.462], [2.001, 4.074, 22.701], [0.369, 5.384, 20.912], [7.289, 0.224, 20.759], [5.456, 8.073, 18.769], [5.466, 1.696, 20.302], [0.253, 3.744, 24.515], [7.339, 7.896, 20.493], [5.5, 7.85, 24.092], [0.249, 10.437, 22.987], [7.293, 4.107, 19.008], [7.249, 3.744, 24.517], [0.386, 9.188, 17.153], [0.249, 8.998, 24.515], [8.998, 1.35, 22.505], [3.977, 1.367, 16.286], [2.486, 0.195, 16.327], [0.064, 7.937, 20.45], [0.99, 1.35, 15.676], [8.916, 1.54, 20.246], [9.004, 6.628, 20.344], [9.0, 7.85, 24.093], [9.001, 6.601, 22.508], [3.752, 6.554, 24.464], [5.5, 2.598, 24.092], [5.498, 1.349, 22.506], [0.25, 1.304, 24.459], [2.034, 1.597, 20.414], [7.248, 8.995, 24.517], [9.002, 10.2, 18.848], [5.498, 6.597, 22.509], [1.599, 5.512, 18.898], [9.0, 2.599, 24.091], [1.999, 7.851, 24.096], [2.074, 0.309, 18.734], [7.262, 5.396, 20.782], [0.251, 5.189, 22.993], [5.501, 9.32, 22.7], [3.751, 5.188, 22.991], [7.251, 1.303, 24.463], [0.413, 9.455, 19.182], [7.251, 5.186, 22.99], [1.999, 6.601, 22.511], [2.0, 2.599, 24.088], [7.252, 10.437, 22.989], [3.75, 3.745, 24.516], [0.26, 0.304, 20.763], [10.488, 0.613, 13.664], [3.798, 4.069, 18.047], [5.442, 0.153, 18.981], [1.67, 7.0, 16.841], [7.754, 4.982, 17.089], [9.326, 4.882, 19.196], [8.772, 7.306, 18.26], [6.637, 5.696, 11.502], [5.432, 7.488, 16.496], [9.133, 7.37, 13.343], [6.272, 1.348, 16.346], [4.726, 9.383, 12.895], [3.607, 9.068, 17.079], [5.613, 5.396, 18.794], [3.683, 6.178, 16.555], [6.579, 1.858, 14.07], [9.836, 2.996, 16.393], [8.697, 0.877, 16.017]]}, "structure_after_r2SCAN": {"cell_angstrom": [10.5, 10.5, 30.0], "elements": "Si O O O O Si Si O O O Si O Si O O Si Si O Si Si O O O O O O O Si O O Si O O O O O O O Si O Si Si O O Si O Si O O O O Si O O O O Si O O O Si O O Si O O Si O O Si Si Si O O O O Hf O O Hf Hf O O O O O Hf O O O O O Hf O O O Hf O O O O O O Hf O O Hf Hf Hf O O O O O Hf O O Hf Hf Hf O O Hf O O Hf O O O O Hf Hf O O Hf O Hf O Hf Hf O Hf Hf O O Pm Pb O Pm O O O Pb Pm Pm Pm O O O O O Pm O", "tags": "1111101001001000110101010100110100111100100110101001001000011110010110111121112112111211121211222122111121221212211111122222212121221122221222221111111111111111111", "positions_angstrom": [[8.927, 6.336, 16.254], [7.117, 8.13, 12.475], [2.721, 8.102, 12.063], [10.39, 6.301, 15.521], [6.961, 2.476, 11.113], [1.683, 9.349, 6.206], [9.039, 7.249, 9.704], [3.358, 4.165, 8.801], [4.925, 0.256, 5.963], [8.81, 8.889, 9.802], [9.61, 0.079, 6.39], [5.833, 0.377, 8.43], [3.222, 1.82, 11.696], [0.012, 7.313, 9.082], [5.95, 8.423, 5.634], [5.747, 9.278, 8.7], [8.387, 2.227, 10.333], [2.096, 2.957, 12.067], [7.364, 8.308, 6.478], [6.263, 1.683, 12.392], [2.105, 6.207, 8.049], [9.614, 2.718, 13.495], [8.967, 1.576, 6.212], [7.237, 9.615, 16.482], [4.511, 8.769, 7.755], [5.619, 8.917, 10.29], [7.072, 8.589, 8.061], [4.584, 9.181, 6.16], [9.173, 0.867, 10.796], [2.605, 0.382, 12.201], [1.116, 0.447, 8.511], [4.662, 2.045, 12.351], [8.209, 4.13, 6.902], [3.106, 8.949, 5.483], [8.902, 6.598, 11.125], [2.646, 5.513, 12.617], [2.46, 9.457, 14.325], [6.668, 0.177, 11.933], [8.014, 2.541, 7.134], [8.266, 6.064, 8.802], [0.761, 4.377, 18.753], [0.682, 6.831, 7.677], [0.907, 7.991, 6.599], [10.193, 9.247, 11.964], [6.075, 9.183, 11.886], [1.533, 2.036, 8.496], [9.873, 9.882, 10.545], [8.243, 2.182, 8.706], [1.486, 4.935, 10.339], [2.145, 10.183, 7.518], [6.48, 2.259, 6.726], [3.137, 9.452, 12.865], [10.131, 0.107, 7.947], [10.202, 5.732, 7.021], [8.14, 4.951, 13.03], [7.892, 6.78, 6.309], [8.597, 5.654, 7.253], [3.987, 2.076, 7.536], [8.492, 9.428, 6.07], [0.199, 4.858, 12.624], [1.6, 4.521, 11.904], [3.663, 6.363, 10.314], [9.25, 3.472, 10.941], [5.31, 1.259, 7.167], [0.48, 10.253, 5.512], [3.478, 1.827, 10.104], [3.064, 2.584, 8.734], [0.887, 10.283, 9.963], [4.954, 6.665, 12.676], [2.675, 5.5, 9.369], [3.556, 6.69, 11.943], [9.308, 3.96, 12.528], [9.906, 9.106, 14.398], [0.675, 2.933, 19.747], [2.354, 9.377, 22.04], [1.18, 3.459, 17.423], [7.383, 9.4, 18.592], [4.19, 8.012, 20.021], [9.353, 9.377, 22.038], [4.139, 9.396, 18.56], [2.453, 6.76, 19.799], [4.105, 9.05, 23.852], [4.076, 5.528, 20.158], [2.383, 8.231, 18.341], [7.907, 7.176, 15.29], [2.35, 1.404, 21.838], [9.246, 9.616, 16.102], [8.947, 2.424, 17.879], [4.016, 2.773, 19.499], [5.854, 4.125, 22.038], [7.594, 2.794, 20.01], [9.354, 4.128, 22.042], [5.818, 6.669, 19.676], [6.21, 2.763, 17.813], [4.103, 1.358, 23.793], [0.603, 6.61, 23.803], [4.105, 10.489, 22.322], [4.013, 0.279, 20.199], [7.604, 6.608, 23.798], [2.355, 4.128, 22.037], [0.776, 5.418, 20.252], [7.608, 0.269, 20.135], [5.782, 8.104, 18.105], [5.787, 1.769, 19.667], [0.606, 3.799, 23.852], [7.659, 7.92, 19.885], [5.853, 7.904, 23.428], [0.603, 10.491, 22.323], [7.641, 4.134, 18.366], [7.602, 3.799, 23.854], [0.769, 9.382, 16.65], [0.603, 9.052, 23.852], [9.351, 1.405, 21.842], [4.197, 1.447, 15.82], [2.65, 0.338, 15.943], [0.394, 7.954, 19.828], [1.246, 1.458, 15.12], [9.25, 1.589, 19.645], [9.333, 6.665, 19.696], [9.353, 7.905, 23.429], [9.355, 6.656, 21.844], [4.105, 6.608, 23.8], [5.853, 2.653, 23.428], [5.851, 1.404, 21.842], [0.603, 1.358, 23.795], [2.39, 1.723, 19.774], [7.602, 9.05, 23.853], [9.322, 10.174, 18.293], [5.851, 6.652, 21.845], [1.894, 5.631, 18.18], [9.354, 2.653, 23.428], [2.353, 7.906, 23.432], [2.406, 0.408, 18.136], [7.599, 5.431, 20.13], [0.604, 5.243, 22.329], [5.855, 9.375, 22.036], [4.105, 5.242, 22.327], [7.604, 1.357, 23.799], [0.77, 9.513, 18.658], [7.604, 5.24, 22.326], [2.352, 6.656, 21.847], [2.354, 2.653, 23.424], [7.605, 10.491, 22.325], [4.104, 3.799, 23.852], [0.615, 0.378, 20.156], [10.498, 0.584, 13.418], [4.043, 4.28, 17.247], [5.776, 0.215, 18.346], [1.95, 7.289, 16.191], [8.361, 4.809, 16.464], [9.677, 4.919, 18.611], [9.026, 7.33, 17.619], [6.676, 5.678, 11.452], [5.623, 7.721, 15.718], [9.204, 7.329, 13.223], [6.423, 1.332, 15.994], [4.764, 9.406, 12.901], [3.939, 9.197, 16.491], [6.025, 5.426, 18.09], [3.932, 6.33, 15.986], [6.733, 1.977, 13.873], [10.09, 2.994, 15.904], [9.058, 0.926, 15.497]]}, "notes_on_the_results": {"known_limit": "Where our DFT code holds a lanthanide's 4f shell in the core, it uses pslibrary's PAW files with an added f projector. That projector was set by agreement with VASP, so a repeat in VASP isn't wholly independent. "}, "run_times": ["melt and quench of 2 cells with the learned potential PET-MAD, 64 runs (163 atoms): 2,333 to 4,987 s each on 4 vCPUs (AMD EPYC, Intel Xeon).", "r²SCAN relaxation in our DFT code, 128 runs (163 atoms): 156 to 1,598 s each on 16 vCPUs (AMD EPYC, Intel Xeon).", "HSE06 single point in our DFT code, 4 runs (163 atoms): 1,265 to 1,348 s each on 16 vCPUs (AMD EPYC, Intel Xeon)."]}